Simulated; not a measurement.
{"formula": "ZnNiCrO(PO4)2", "space_group": "Pnma", "property": "electric field gradients and quadrupole couplings", "method": {"name": "r²SCAN+U (U = 2.4 eV on Ni and 1 eV on Cr)", "program": "our DFT code", "known_error": "In our tests on 74 crystals, none a known magnet or with a U, 83 quadrupole couplings lay typically 10% from the measured ones, but small ones can be far off, and in four salts with nearly degenerate d orbitals Fe's Mössbauer splittings were mostly 1.6 to 3 times too large."}, "notes": ["The gradients are for atoms at rest. Vzz is the tensor's principal value of largest size. A coupling is the size of eQVzz/h, for the isotope's tabulated quadrupole moment Q (Stone, IAEA, INDC(NDS)-0833, 2021). A site's number counts its element's sites in the structure's order.", "The gradient at Ni is less sure than the known error says. In our repeats of gradients over 0.3 × 10²¹ V/m² that passed our other checks, our DFT code's and VASP's sizes differed by over a quarter at 17 of 48 sites of Ni and 12 of 44 of Ir, against 4% of all others.", "The gradients are those of the magnetic state, whose order, uneven filling of the orbitals or slight distortion can give a site a gradient or an asymmetry that the structure's symmetry forbids. Where it makes a site's atoms differ, the largest is given. An NQR line leaves out the hyperfine field of that order, which would split it.", "The remaining notes are on the crystal's structure and ground state.", "In our tests on oxides, the gap in r²SCAN with a U missed measured ones by 0.5 eV on average, and was about as often too wide as too narrow.", "r²SCAN+U can choose the wrong magnetic order, or give one to a crystal that really has none."], "caution": "Some of these results are doubtful; see the notes after them.", "structure": {"cell": {"a": 13.885, "b": 6.168, "c": 7.355}, "sites": [["Zn", "4c", 0.222, 0.25, 0.0677], ["Ni", "4a", 0, 0, 0], ["Cr", "4c", 0.1158, 0.25, 0.6456], ["P", "4c", 0.3031, 0.25, 0.6175], ["P", "4c", 0.4322, 0.25, 0.1485], ["O", "4c", 0.0135, 0.25, 0.4882], ["O", "4c", 0.0531, 0.25, 0.8478], ["O", "4c", 0.2258, 0.25, 0.4681], ["O", "4c", 0.2388, 0.25, 0.7936], ["O", "4c", 0.4757, 0.25, 0.3377], ["O", "8d", 0.1378, 0.5602, 0.6233], ["O", "8d", 0.1391, 0.536, 0.1111]], "relaxed_in": "r²SCAN+U (U = 2.4 eV on Ni and 1 eV on Cr)", "starting_structure": "a calculated one from the Materials Project"}, "values": {"sites": {"Zn": {"Vzz_1e21_V_per_m2": 2.97, "asymmetry": 0.58, "Vzz_axis": "at 62° to its shortest bond (to O)", "isotope": "67Zn", "quadrupole_coupling_size_MHz": 8.77, "highest_NQR_line_MHz": 2.49}, "Ni": {"Vzz_1e21_V_per_m2": 4.02, "asymmetry": 0.89, "isotope": "61Ni", "quadrupole_coupling_size_MHz": 15.7, "highest_NQR_line_MHz": 8.84}, "Cr": {"Vzz_1e21_V_per_m2": 7.69, "asymmetry": 0.55, "isotope": "53Cr", "quadrupole_coupling_size_MHz": 27.9, "highest_NQR_line_MHz": 14.6}, "P1": {"Vzz_1e21_V_per_m2": 2.49, "asymmetry": 0.41}, "P2": {"Vzz_1e21_V_per_m2": -0.81, "asymmetry": 0.6}, "O1": {"Vzz_1e21_V_per_m2": 10.9, "asymmetry": 0.13, "isotope": "17O", "quadrupole_coupling_size_MHz": 6.78, "highest_NQR_line_MHz": 2.03}, "O2": {"Vzz_1e21_V_per_m2": 4.75, "asymmetry": 0.63, "isotope": "17O", "quadrupole_coupling_size_MHz": 2.94, "highest_NQR_line_MHz": 0.826}, "O3": {"Vzz_1e21_V_per_m2": -9.5, "asymmetry": 0.52, "isotope": "17O", "quadrupole_coupling_size_MHz": 5.88, "highest_NQR_line_MHz": 1.68}, "O4": {"Vzz_1e21_V_per_m2": -10.4, "asymmetry": 0.7, "isotope": "17O", "quadrupole_coupling_size_MHz": 6.42, "highest_NQR_line_MHz": 1.79}, "O5": {"Vzz_1e21_V_per_m2": 8.56, "asymmetry": 0.96, "isotope": "17O", "quadrupole_coupling_size_MHz": 5.3, "highest_NQR_line_MHz": 1.41}, "O6": {"Vzz_1e21_V_per_m2": -8.32, "asymmetry": 0.87, "isotope": "17O", "quadrupole_coupling_size_MHz": 5.15, "highest_NQR_line_MHz": 1.39}, "O7": {"Vzz_1e21_V_per_m2": 9.29, "asymmetry": 0.85, "isotope": "17O", "quadrupole_coupling_size_MHz": 5.75, "highest_NQR_line_MHz": 1.56}}}, "ground_state": {"method": "r²SCAN+U", "program": "our DFT code", "energy_above_hull_meV_per_atom": 53, "magnetic_order": "ferrimagnetic"}, "notes_on_the_results": {"notes": ["Where the asymmetry is near 1, Vzz's sign and axis say little.", "The remaining notes are on the crystal's structure and ground state.", "The electrons with a U may settle in several states, and this is the lowest that a search found in this cell."]}, "run_times": {"this_property": ["Our DFT code, r²SCAN+U single point with electric field gradients (56 atoms, 64 k-points, spin-polarised): 2.6 min on 16 vCPUs (Intel Xeon)."]}}